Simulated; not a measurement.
{"formula": "NbCoRhPd", "space_group": "Pmmm", "property": "magnetocrystalline anisotropy and orbital moments", "method": {"name": "r²SCAN with spin–orbit coupling, in the projected form, by second variation, summed by tetrahedra", "program": "dft", "known_error": "On 20 ferromagnetic metals in our tests, given their measured structures and orders, it had the measured easy direction for 16 and the anisotropy constant within a factor of two for 10, but another order can reverse its sign. r²SCAN has no unique form for spins that can tilt. On 60 random magnets with small cells, in the DFT code but with smearing, older PAW data and coarser k-meshes, the spin–orbit part in its multicollinear form, which we trust less, differed from the projected form's by a median of 21%, and had the other sign for 6. In the projected form, second variation came within 10% of self-consistent runs for 56 of the 58 of those that had both."}, "notes": ["The anisotropy is for 0 K, and includes the dipolar energy. We haven't tested the orbital moments against measurements.", "The remaining notes are on the crystal's structure and ground state.", "r²SCAN puts the magnetic metals Cr, Fe and Co too low in energy beside many of their compounds, so one that has been made can seem unstable, most of all where that element is among its competing phases.", "r²SCAN can give a metal moments that are too large, or that the real one lacks, and can choose the wrong order."], "values": {"anisotropy_constant_MJ_per_m3": 0.49, "anisotropy_energy_meV_per_magnetic_atom": 0.17, "easy_axis": "b", "hard_axis": "a", "direction_is_clear_of_the_k_point_error": true, "orbital_moments_μB": {"spins along b": {"Nb": -0.008, "Co": 0.064}, "spins along c": {"Nb": 0.0, "Co": 0.061}}}, "structure": {"cell": {"a": 3.748, "b": 3.827, "c": 3.926}, "sites": [["Nb", "1a", 0, 0, 0], ["Co", "1d", 0.5, 0, 0.5], ["Rh", "1f", 0.5, 0.5, 0], ["Pd", "1g", 0, 0.5, 0.5]], "relaxed_in": "r²SCAN", "starting_structure": "a calculated one from the Alexandria database"}, "ground_state": {"method": "r²SCAN", "program": "dft", "energy_above_hull_meV_per_atom": 64, "magnetic_order": "antiferromagnetic"}, "notes_on_the_results": {"notes": ["In the calculated order, spins are parallel out to 3.75 Å, and opposed in all of the Co–Co pairs at 3.83 Å and in none at 3.93 Å. The real crystal's pattern can be another.", "Spin–orbit coupling is added to the collinear state by second variation. In r²SCAN the spin moments within atomic spheres are Nb ±0.07, Co ±1.63 μB.", "The easiest direction is b. Spins along c cost 0.172 meV per magnetic atom more, and along a, the hardest, 0.186. The barrier between the first two is K = 0.49 MJ/m³, to within about 0.02 from the k-points and how they are summed.", "In meV per magnetic atom, the energy along c less that along b is made of +0.170 from spin–orbit coupling in second variation with smearing, +0.014 from removing the smearing and −0.012 from the dipolar fields between the atoms (without a sample's shape). Half the change in each element's spin–orbit energy is Nb +0.038, Co +0.061, Rh +0.074, Pd −0.010. That splits what two elements cause together equally between them, and would add up to the first part if second order were exact.", "Orbital moments are means over a site's atoms, projected on orthogonalised (Löwdin) atomic orbitals, in second variation, and positive where parallel to the atom's spin.", "The dipolar part is summed over the spin density of the run without spin–orbit coupling. It leaves out each atom's field on itself, taking an atom to be all the points that lie nearest to it. With touching spheres as the atoms, it would be −0.011 meV per magnetic atom, in place of −0.012.", "In its projected form, r²SCAN sees the spin density only along the direction that is being tested, so a tilt of the spins away from that direction has no exchange field.", "The finest k-mesh has 3,920 points. The directions' energies are summed on it by tetrahedra, which have no smearing but converge more slowly with the k-mesh. The density, the spin and orbital moments and the elements' shares have a Gaussian smearing of 0.1 eV. The PAW data and the cutoff, of 561 eV, are the defaults of the DFT code."]}, "run_times": {"this_property": ["r²SCAN single point (8 atoms, 490 k-points, spin-polarised): 38 s on 4 vCPUs (Intel Xeon).", "NumPy and SciPy, dipolar sum over the spin density: 5 s on 4 vCPUs (Intel Xeon).", "r²SCAN single point with force-theorem magnetic anisotropy, continued from the converged state (8 atoms, 490 k-points, 3,920-point k-mesh for the non-self-consistent bands, spin-polarised): 7.0 min on 4 vCPUs (Intel Xeon).", "Together these used 31 vCPU-minutes."]}}